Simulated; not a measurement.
{"formula": "LaYO3", "space_group": "Pnma", "property": "electric field gradients and quadrupole couplings", "method": {"name": "r²SCAN", "program": "dft", "known_error": "In our tests on 74 crystals, 83 quadrupole couplings of various elements lay typically 10% from the measured ones, and within 25% four times in five, though small ones can be far off."}, "notes": ["The gradients are for atoms at rest. Vzz is the tensor's principal value of largest size. A coupling is the size of eQVzz/h, for the isotope's tabulated quadrupole moment Q (Stone, IAEA, INDC(NDS)-0833, 2021). A site's number counts its element's sites in the structure's order.", "The remaining notes are on the crystal's structure and ground state.", "The gap in r²SCAN is typically 20 to 30% too narrow, by our tests."], "values": {"sites": {"La": {"Vzz_1e21_V_per_m2": -16.2, "asymmetry": 0.57, "Vzz_axis": "at 68° to its shortest bond (to O)", "isotope": "139La", "quadrupole_coupling_size_MHz": 80.7, "highest_NQR_line_MHz": 16.7}, "Y": {"Vzz_1e21_V_per_m2": 3.91, "asymmetry": 0.62}, "O1": {"Vzz_1e21_V_per_m2": 0.71, "asymmetry": 0.48, "isotope": "17O", "quadrupole_coupling_size_MHz": 0.44, "highest_NQR_line_MHz": 0.127}, "O2": {"Vzz_1e21_V_per_m2": 2.68, "asymmetry": 0.31, "isotope": "17O", "quadrupole_coupling_size_MHz": 1.66, "highest_NQR_line_MHz": 0.489}}}, "structure": {"cell": {"a": 6.089, "b": 8.526, "c": 5.885}, "sites": [["La", "4c", 0.0489, 0.25, 0.4844], ["Y", "4a", 0, 0, 0], ["O", "4c", 0.4405, 0.25, 0.6296], ["O", "8d", 0.1938, 0.569, 0.692]], "relaxed_in": "r²SCAN", "starting_structure": "a calculated one from the Materials Project"}, "ground_state": {"method": "r²SCAN", "program": "dft", "energy_above_hull_meV_per_atom": 16, "magnetic_order": "none"}, "run_times": {"this_property": ["r²SCAN single point with electric field gradients (20 atoms, 144 k-points): 14 s on 4 vCPUs (AMD EPYC)."]}}